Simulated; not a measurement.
{"formula": "NiCo3F8", "space_group": "P1", "property": "band gap and magnetic moments under pressure", "method": {"name": "r²SCAN+U (U = 2.4 eV on Ni and 2.3 eV on Co), from cells of slightly less and more volume with the shape and atoms relaxed, at 0 K", "program": "dft", "known_error": "In our tests of r²SCAN on nine mostly stiff crystals without moments, the gap's dE/d ln V was on average 1.0 eV from the measured one and its dE/dP 7 meV per GPa, though a soft crystal's error per GPa can be many times that, and those tests say nothing of a magnet's slopes."}, "notes": ["The remaining notes are on the crystal's structure and ground state.", "In our tests on five chlorides and bromides, the gap in r²SCAN with a U was up to 1.5 eV too narrow. We have tested no fluoride, whose gap may be several eV too narrow.", "r²SCAN+U can choose the wrong magnetic order, or give one to a crystal that really has none.", "With a U, an order of the d orbitals can distort a crystal far more than it really does."], "caution": "Some of these results are doubtful; see the notes after them.", "structure": {"cell": {"a": 4.025, "b": 6.686, "c": 6.687, "alpha": 72.41, "beta": 89.86, "gamma": 72.83}, "sites": [["Ni", "1a", 0, 0, 0], ["Co", "1a", 0.5892, 0.8041, 0.3954], ["Co", "1a", 0.6883, 0.6162, 0.9946], ["Co", "1a", 0.8983, 0.1908, 0.4], ["F", "1a", 0.0602, 0.8771, 0.3334], ["F", "1a", 0.1554, 0.6859, 0.9923], ["F", "1a", 0.4315, 0.1265, 0.4021], ["F", "1a", 0.5308, 0.9387, 0.0479], ["F", "1a", 0.6702, 0.6783, 0.6936], ["F", "1a", 0.7383, 0.5279, 0.3181], ["F", "1a", 0.8569, 0.2787, 0.0727], ["F", "1a", 0.9381, 0.1282, 0.7022]], "relaxed_in": "r²SCAN+U (U = 2.4 eV on Ni and 2.3 eV on Co)", "starting_structure": "a calculated one from the Alexandria database"}, "values": {"gap_slope_with_pressure_meV_per_GPa": null, "gap_slope_with_log_volume_eV": null, "least_direct_gap_slope_with_log_volume_eV": null, "log_moment_slope_with_log_volume": 0.06, "hydrostatic_bulk_modulus_GPa": 82.6}, "ground_state": {"method": "r²SCAN+U", "program": "dft", "energy_above_hull_meV_per_atom": 109, "band_gap_eV": 3.77, "magnetic_order": "antiferromagnetic"}, "notes_on_the_results": {"notes": ["With 2% less and more volume (steps of 0.02 in ln V), and the shape and atoms relaxed, in the same magnetic order, the pressure changes by +1.71 and −1.59 GPa, which is a bulk modulus of 82.6 GPa. Each 1% of volume changes a by 0.30%, b by 0.43% and c by 0.19%, and the angles too.", "The r²SCAN+U gap changes by −30 meV when squeezed and by +20 meV when stretched. Those make no single slope. The squeezed side alone gives a dE/d ln V of 1.52 eV and the stretched side 0.98, and neither counts as a result.", "The least direct gap changes by −37 meV when squeezed and by +24 meV when stretched. Those make no single slope. The squeezed side alone gives a dE/d ln V of 1.83 eV and the stretched side 1.19, and neither counts as a result.", "The integral of the spin density's size, which is 0.89 μB per atom, changes by −0.13% when squeezed and by +0.12% when stretched, so d ln m/d ln V is 0.06.", "The remaining notes are on the crystal's structure and ground state.", "The crystal's structure is within 0.1 Å of space group Cm.", "The crystal's relaxation began in space group Cm with 12 atoms in the primitive cell, and didn't keep that symmetry."]}, "run_times": {"this_property": ["r²SCAN+U relaxation in a fixed cell, 11 runs (24 atoms, 120 k-points, spin-polarised): from 58 s (2 steps) to 3.5 min (5 steps) on 16 vCPUs (AMD EPYC), summing to 28 min.", "r²SCAN+U single point with band energies, 3 runs (24 atoms, 120 k-points, bands at 82 k-points, spin-polarised): 70 to 85 s each on 16 vCPUs (AMD EPYC), summing to 4.0 min.", "Together these used 8.5 vCPU-hours."]}}